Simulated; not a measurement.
{"formula": "Ba2Mg3F10", "space_group": "C2/m", "property": "point defect", "of": {"defect": "K on Ba's site", "site": ["Ba", "4i", 0.1143, 0, 0.7203]}, "method": {"name": "r²SCAN supercell at one k-point, searched from several starting structures in PBEsol, corrected for its size, and set against HSE06's band edges", "program": "VASP 6.6.1, with our DFT code for the band edges and the permittivity, and pydefect 0.10.1 for the correction", "known_error": "Twenty-four acceptors' levels were 0.26 eV from measured ones on average, and mostly too deep, and localised holes were up to 0.8 eV too deep; formation energies were 0.5 eV off for Schottky and Frenkel pairs, nearly all in halides, and a like calculation of neutral oxygen vacancies was 0.8 eV off."}, "notes": ["Charges from +1 to −1 were calculated, in a supercell of 60 atoms whose images lie 9.7 Å apart. There, at one mean-value k-point, away from Γ, VASP relaxed nine defect structures with PBEsol, and then, with r²SCAN, the best at each charge that the defect held. A relaxation stops, often at its first step in the second functional, once it is predicted to gain under 4 meV more in the first or 8 meV in the second, and that gain is counted. One that runs out of steps may have up to 50 meV left. The size correction (after Kumagai and Oba) uses a static permittivity of 8.7 to 11.4 by axis. Of two sites it is on the one that is lowest at a charge of −1, by 0.09 eV in PBEsol. Its other charges were started only there, and on another site its levels may differ.", "The remaining notes are on the crystal's structure and ground state.", "The gap of a halide in r²SCAN is typically 25 to 35% too narrow, by our tests."], "caution": "Some of these results are doubtful; see the notes after them.", "values": {"host_band_gap_eV": 9.49, "stable_charges": [0, -1], "further_charges_may_be_stable": true, "transition_levels": [{"charges": "0/-1", "above_valence_band_eV": 2.53, "below_conduction_band_eV": 6.96, "kind": "hole localised at the defect"}], "formation_energy_with_fermi_level_at_valence_band_top_eV": {"0": 0.61, "-1": 3.13}, "formation_energy_with_fermi_level_in_mid_gap_eV": -1.61, "growth_for_these_energies": {"favours_the_defect": "most", "chemical_potentials_from_elements_at_0_K_eV": {"K": -5.28, "Ba": -10.45}, "in_equilibrium_with": ["F₂ gas at 1000 K and 1 bar", "solid Ba₂Mg₇F₁₈ (structure by analogy)", "solid KMgF₃ from the Materials Project"]}, "unpaired_electrons": {"0": 1, "-1": 0}, "capture_of_a_carrier": {"charge_before": 0, "captures": "electron", "zero_phonon_line_eV": 6.96, "relaxation_energy_eV": 2.79, "mean_phonon_energy_meV": 52, "huang_rhys_factor": 53.8, "classical_barrier_to_nonradiative_capture_eV": 1.56, "emission_peak_if_radiative_eV": 4.17, "emission_width_at_300_K_eV": 1.03}}, "structure": {"cell": {"a": 18.487, "b": 5.931, "c": 7.783, "beta": 112}, "sites": [["Ba", "4i", 0.1143, 0, 0.7203], ["Ba", "4i", 0.2172, 0, 0.3154], ["Mg", "4g", 0, 0.2465, 0], ["Mg", "4i", 0.3227, 0, 0.984], ["Mg", "4i", 0.4262, 0, 0.5456], ["F", "4e", 0.25, 0.25, 0], ["F", "4h", 0, 0.2805, 0.5], ["F", "4i", 0.0168, 0, 0.1801], ["F", "4i", 0.2634, 0, 0.7195], ["F", "4i", 0.3664, 0, 0.2566], ["F", "4i", 0.4781, 0, 0.8179], ["F", "8j", 0.1107, 0.2473, 0.0263], ["F", "8j", 0.148, 0.262, 0.4736]], "relaxed_in": "r²SCAN", "starting_structure": "a calculated one from the Materials Project"}, "ground_state": {"method": "r²SCAN", "program": "our DFT code", "energy_above_hull_meV_per_atom": 0, "magnetic_order": "none"}, "notes_on_the_results": {"notes": ["Aligned by the mean electrostatic potential, HSE06's valence-band top lies 1.08 eV below r²SCAN's, and its conduction-band bottom 0.26 eV above r²SCAN's, whose gap is 8.15 eV with the supercell's settings. Unless it is said below, a deep level stays put while those edges move, so its depth changes by that edge's shift.", "At the level (0/−1) the hole is localised on a pair of F that were 2.90 Å apart. Its energy is taken from the orbital that it empties, in the distorted cell with that orbital filled, since r²SCAN would spread it out, and moves with the valence-band top from r²SCAN to HSE06. It isn't known whether the defect can turn positive, since no starting structure put a second hole into the first one's distortion.", "At a charge of −1, it has 12 F at 2.74 to 3.11 Å, where Ba had 12 F at 2.72 to 3.02 Å. At a charge of 0 the defect has the localised hole. It is shared by two F, which close from 2.90 to 2.00 Å and hold 56% and 40% of its orbital.", "At a charge of 0 the defect can capture an electron from the conduction-band bottom, which frees 6.96 eV. The atoms then move, by 5.8 amu^½ Å in mass-weighted distance, and give 2.79 eV to phonons, so the emission peaks at 4.17 eV. Of that relaxation, 0.73 eV is the correction for the cell's size, mostly for the ions' polarisation beyond it. The motion and its forces are only those within the cell. By the forces that set off that motion, the phonons' mean energy is 52 meV, and so the Huang–Rhys factor is 54. That makes the band 0.90 eV wide at half its height in the cold, and 1.03 eV at 300 K. The two states' parabolas cross 1.6 eV up, which is the classical barrier to capture without light. Any error in HSE06's gap passes into these energies. Stiff modes rule the phonons' mean energy, so the Huang–Rhys factor is a lower bound. The electron is taken from its band's edge, though by this method it first traps itself in this crystal, by 0.83 eV, which would lower the zero-phonon line by as much. In our tests in GaN, this method's emission peaks were 0.15 to 0.9 eV too low.", "By this method a hole also traps itself in the perfect crystal, by 1.97 eV, so no more than the rest of its depth binds it to the defect.", "F₂ is taken as no richer than at 1000 K and 1 bar, and all else is at 0 K. With the Fermi level less than 6.35 eV below the conduction-band bottom its energy is below zero, so it would form until it had pushed the Fermi level back.", "Only the nearest neighbours are listed, so longer bonds may be left out. HSE06 often makes so wide a gap too narrow, by a few tenths of an eV or, in the widest, by over 2 eV, so levels may lie further from one edge or both than is given, and one just inside the true gap may be missed. The edges' error also passes into the formation energies of charged states, and of those with a shallow or localised carrier."]}, "run_times": {"this_property": ["Our DFT code, r²SCAN single point (30 atoms, 24 k-points): 8 s on 16 vCPUs (Intel Xeon).", "Our DFT code, HSE06 single point with band energies (30 atoms, 16 k-points, bands at 1 k-point): 2.1 min on 16 vCPUs (AMD EPYC).", "Our DFT code, r²SCAN single point with band energies (30 atoms, 48 k-points, bands at 4 k-points): 13 s on 16 vCPUs (AMD EPYC).", "Our DFT code, r²SCAN DFPT Γ-point phonons, permittivity and Born charges with their ground state (30 atoms, 24 k-points, further k-points of its own for the field's response): 5 s on one H100 GPU.", "pydefect, finite-size charge corrections, 15 runs: 2 s each on 4 vCPUs (Intel Xeon), summing to 30 s.", "Its runs, timed or not, include those on the perfect crystal, and any on an element, but not those behind its hull of competing phases."]}}